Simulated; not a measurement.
{"formula": "Ca2HfSe4", "space_group": "Pbam", "property": "relaxed structure and formation energy", "method": {"name": "r²SCAN+rVV10", "program": "dft"}, "notes": ["A learned potential took the relaxation's first steps, and DFT finished it. No distortion of lower symmetry was looked for, except any that an order of spins or orbitals brings, so the crystal may be unstable against one.", "The values with spin–orbit coupling rest on a further run, with no atom moved. All the others leave it out.", "The hull is built from a list of measured and predicted phases of these elements, in the same method. Most of those were relaxed by a learned potential and then loosely by DFT, which in a few left the potential's cell as it was.", "In our tests the cohesive energies of 22 transition metals missed by 0.4 eV per atom on average, and a compound carries its elements' errors in proportion.", "A label such as Se1 counts that element's sites, in the structure's order.", "The formation energy is relative to fcc Ca, hcp Hf and trigonal Se.", "Our list of phases has no other structure of this formula, so none was compared.", "The gap in r²SCAN+rVV10 is typically 20 to 30% too narrow, by our tests."], "values": {"formation_energy_eV_per_atom": -1.945, "energy_above_hull_meV_per_atom": 53, "cohesive_energy_eV_per_atom": 5.08, "band_gap_eV": 1.3, "gap_is_direct": true, "least_direct_gap_eV": 1.3, "density_g_per_cm3": 5.35, "volume_Å3_per_atom": 25.47, "magnetic_order": "none", "formation_energy_with_spin_orbit_eV_per_atom": -1.943, "band_gap_with_spin_orbit_eV": 1.23, "least_direct_gap_with_spin_orbit_eV": 1.23, "dimensions_of_bonding": 3, "is_polar": false, "nearest_neighbours_Å": {"Hf–Se": 2.64, "Ca–Se": 2.89}, "neighbours": {"Ca": "7 Se at 2.89 to 3.46 Å", "Hf": "6 Se (2 at 2.64 and 4 at 2.72 Å) [HfSe₆ octahedron, angles 85 to 95°]", "Se1": "2 Hf at 2.72 Å (95° apart) and 3 Ca (1 at 3.03, 1 at 3.10 and 1 at 3.46 Å)", "Se2": "1 Hf at 2.64 Å and 4 Ca (2 at 2.89 and 2 at 2.90 Å)"}, "lowest_mixture_of_other_formulas": [{"formula": "CaSe", "space_group": "Fm-3m", "share_of_atoms": 0.571, "formation_energy_eV_per_atom": -2.337, "structure_is_from": "the Materials Project"}, {"formula": "HfSe2", "space_group": "P-3m1", "share_of_atoms": 0.429, "formation_energy_eV_per_atom": -1.545, "structure_is_from": "the Materials Project"}], "energy_above_that_mixture_meV_per_atom": 53}, "structure": {"cell": {"a": 7.296, "b": 12.196, "c": 4.007}, "sites": [["Ca", "4g", 0.0981, 0.3173, 0], ["Hf", "2b", 0, 0, 0.5], ["Se", "4g", 0.239, 0.0463, 0], ["Se", "4h", 0.1182, 0.7955, 0.5]], "relaxed_in": "r²SCAN+rVV10", "before_relaxation": {"source": "a calculated one from the Alexandria database", "space_group": "Pbam", "cell": {"a": 7.375, "b": 12.32, "c": 4.038}, "sites": [["Ca", "4g", 0.1012, 0.3166, 0], ["Hf", "2b", 0, 0, 0.5], ["Se", "4g", 0.2379, 0.0454, 0], ["Se", "4h", 0.1159, 0.7954, 0.5]]}}, "notes_on_the_results": {"notes": ["Through its 7 Se, Ca shares faces with 2 Ca, edges with 3 Ca and 4 Hf, and corners with 6 Ca and 2 Hf. Through its 6 Se, Hf shares edges with 8 Ca and 2 Hf, and corners with 4 Ca.", "No moments survive from a start with parallel spins.", "The band gap is direct, at Γ."], "on_the_method": {"known_error": "On compounds with a large volume per atom in our tests, it missed measured formation enthalpies by 0.06 eV per atom and volumes by 1.7% on average. Its competing phases and elements may have used any of our builds. Put on one zero, their energies agreed within 0.13 meV per atom in nine of ten, but about one magnetic run in fifty ended in another state."}}, "run_times": {"relaxation_and_ground_state": ["The learned potential PET-MAD, first guess at the structure, which DFT may not use (14 atoms): 14 s on 4 vCPUs (AMD EPYC).", "r²SCAN+rVV10 single point, 2 runs (14 atoms): 11 s (16 k-points) and 24 s (24 k-points, spin-polarised) on 4 vCPUs (AMD EPYC).", "r²SCAN+rVV10 single point (14 atoms, 135 k-points): 10 s on 16 vCPUs (AMD EPYC).", "r²SCAN+rVV10 relaxation (14 atoms, 24 k-points, 5 steps): 27 s on 4 vCPUs (AMD EPYC).", "r²SCAN+rVV10 single point with band energies (14 atoms, 24 k-points, bands at 66 k-points): 13 s on 16 vCPUs (AMD EPYC).", "r²SCAN+rVV10 single point with band energies (14 atoms, 24 k-points, bands at 4 k-points): 17 s on 4 vCPUs (AMD EPYC).", "r²SCAN+rVV10+SOC single point with band energies (14 atoms, 16 k-points, bands at 13 k-points): 16 s on 16 vCPUs (AMD EPYC).", "Together these used 17 vCPU-minutes."]}}